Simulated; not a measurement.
{"title": "HF breaking the Si–O back bond of (*NH)₂(*O)SiF, with H₂O as the proton's relay, on amorphous Si₂N₂O with 1.7 NH₂, 3.4 OH and 3.4 NH per nm², at site 1", "sort": "cleavage of a back bond", "process": "chemical etching, by neutral molecules or atoms in a vacuum, with no ions, light or solvent", "equation": "(*NH)₂(*O)SiF + HF(g) + H₂O(g) → (*NH)₂SiF₂ + *OH + H₂O(g)", "notation": "A star marks an atom that is bound to the rest of the solid, a dot a dangling bond, and (g) one molecule or atom in the gas.", "surface": "amorphous Si₂N₂O with 1.7 NH₂, 3.4 OH and 3.4 NH per nm². On the reacting Si atom, F took the place of OH. The values are those of this slab's site 1 alone, and a glass's other sites can differ widely, even with the same formula.", "molecules": ["HF, hydrogen fluoride", "H₂O, water"], "series": [{"series": "A molecule breaks one of a surface atom's bonds (the etchant: HF; the surface: amorphous Si₂N₂O with 1.7 NH₂, 3.4 OH and 3.4 NH per nm²; the site: 1; the bond: to *O (a back bond); the atom's end groups: F; the atom's bonds to the solid: 3)", "what_changes": "the proton's relay", "here": "H₂O"}, {"series": "A molecule breaks one of a surface atom's bonds (the etchant: HF; the proton's relay: H₂O; the surface: amorphous Si₂N₂O with 1.7 NH₂, 3.4 OH and 3.4 NH per nm²; the site: 1; the atom's end groups: F; the atom's bonds to the solid: 3; the kind of bond: one to the solid)", "what_changes": "the bond", "here": "to *O (a back bond)"}, {"series": "A molecule breaks one of a surface atom's bonds (the etchant: HF; the proton's relay: H₂O; the surface: amorphous Si₂N₂O with 1.7 NH₂, 3.4 OH and 3.4 NH per nm²; the site: 1; the bond: to *O (a back bond); the atom's bonds to the solid: 3)", "what_changes": "the atom's end groups", "here": "F"}, {"series": "A molecule breaks one of a surface atom's bonds (the etchant: HF; the proton's relay: H₂O; the atom's end groups: F; the atom's bonds to the solid: 3; the kind of bond: one to the solid)", "what_changes": "the surface and its site, and where an atom has unlike bonds the one that breaks", "here": "amorphous Si₂N₂O with 1.7 NH₂, 3.4 OH and 3.4 NH per nm²; site 1; (*NH)₂(*O)SiF; bond to *O (a back bond)"}, {"series": "A molecule breaks one of a surface atom's bonds (the etchant: HF; the proton's relay: H₂O; the surface: amorphous Si₂N₂O with 1.7 NH₂, 3.4 OH and 3.4 NH per nm²; the site: 1; the atom's end groups at first: F; the kind of bond: one to the solid; the earlier steps' gas: HF)", "what_changes": "the number of earlier steps on that atom, and where an atom has unlike bonds the one that breaks", "here": "0, (*NH)₂(*O)SiF, bond to *O (a back bond)"}], "method": {"slab": "The slab was cut from a glass that learned NEP potentials quenched from the melt, and that r²SCAN+rVV10 relaxed to zero stress. Its lower part is held, and the cut bonds there are capped with H. The learned PET-MAD-S 1.6 annealed both the glass and the slab's top, and r²SCAN+rVV10 then chose among several forms. For this record DFT relaxed all but the 43 held atoms of the slab's 114 (Si₃₅N₃₈H₂₃O₁₇F), in a periodic cell of 10.92 by 10.79 Å at 90° (1.18 nm²) that is 25 Å high. The cell's sides and the held atoms' places were set beforehand, with our DFT code, another plane-wave PAW code.", "dft": "Plane-wave PAW DFT in VASP 6.6.1, with a cutoff of 500 eV, the Γ point alone, Gaussian smearing of 0.01 eV and a dipole correction. Each gas is one molecule in a box, at the same cutoff. The PAW datasets are VASP's F_GW_new, H_GW, N_GW_new, O_GW_new and Si, whose projectors are applied in real space on slabs. Structures were converged on r²SCAN+rVV10's own forces, to 0.03 eV/Å unless a doubt says otherwise, by our optimiser, in which a learned potential only chooses the next point. Each energy is then a single point from a fresh start, with its total moment held at a whole number. Where a closed shell on a slab had orbitals that polarise easily, or a narrow gap, a start with opposed moments was tried too, and a triplet if that won, if the gap was narrow or, in r²SCAN+rVV10, if one atom had filled and empty levels close together. A molecule with a small gap was tried at other total moments. Other methods began from r²SCAN+rVV10's moments, and on a slab kept an open shell's total. The lowest state is given, and that search can miss a lower one. The values in HSE06-D3(BJ), rev-vdW-DF2 and RPBE are such single points on r²SCAN+rVV10's structures, and not those methods' own minima or saddles. RPBE has no dispersion term, so can put a state that dispersion binds, as it does a large adsorbed molecule, far too high. Short launches in RPBE start each run, seed its spins, and print the charges of r²SCAN+rVV10's orbitals, which they then hold still. Their energies and forces, of which VASP can warn, aren't used. HSE06's exact exchange is on VASP's coarser grid (PRECFOCK = Fast), which by an estimate puts about 1% of such cases off by 0.02 to 0.05 eV, or over 10% of a small value.", "search": "Paths were searched with the potential PET-MAD (PET-MAD-S 1.6, learned from r²SCAN without spin), with D3(BJ) added. From 1 choice of reacting atoms it relaxed 178 poses with the bonds half made, tried to climb from 29 of them to saddles, and drove the bonds from 16 other starts, and found 5 paths, repeats included. 2 of the lowest paths were then tried in DFT. Each saddle has a negative curvature in DFT, and was followed down on both sides. A lower path, or another reaction altogether, may exist. Any barrier between the gas and the path's start wasn't searched for in DFT. Beside those counts, a second search from 34 new starts, with another learned potential, offered DFT no further path. The lowest product was also sought by a second search, from new starts. Adsorbed forms were then sought again, by 347 relaxations on PET-MAD, this time also keeping those in which a proton passes to a base. Some began on the nearby NH₂ groups, which was only tried for hydrogen halides. DFT relaxed 3 of the new forms, which gave the adsorbed complex. ", "zero_point_terms": "They are harmonic, from the vibrations of 16 atoms at and around the reacting bonds, with all the others held. DFT's are from central differences of 0.03 Å, which soften the turning of an X–H, so that a free H₂'s or HF's reads up to about 200i cm⁻¹. "}, "known_errors": ["Where 17 saddles from the same search were set against experiments, mostly for small molecules on silicon and metals, r²SCAN+rVV10's energy from the gas was off by 0.38 eV on average (70% of their mean size), and too low in 16. Against seven measured activation energies of eliminations from silanes, halodisilanes and germanes in the gas, r²SCAN+rVV10 with zero-point terms was off by 0.18 eV on average (8%), and missed our mark on the changes between like reactions (0.28 eV off, or about 100% of their mean size). On those molecules ωB97M-V (7%) and CCSD(T) (5%) met our marks. The highest step of one atom's removal didn't predict the measured activation energies of eight whole etches of Si and SiO₂, and missed our mark. Three of those, all by halogens or their atoms, had a stage for which no path to a stable product was found, and the other five were off by 0.8 eV on average (about 80%). These checks, and any counts of repeated searches, are from calculations in our DFT code, another code. The quickest 26 of 28 steps that were searched afresh in both codes had the same sort of outcome, though in one a search found only a part of the path. Their r²SCAN+rVV10 barriers and other energies differed by a mean 0.018 eV (under 2%), and by at most 0.05 eV but for two reaction energies (0.13 and 0.28 eV), whose searches probably found different products. The other 2 weren't compared.", "In a random 44 steps with a whole barrier, a harder search from another seed moved that by a mean 0.04 eV (3%), and lowered no highest saddle by over 0.05 eV, but in two it found only a barrier 0.3 or 0.5 eV (5 or 48%) higher. Of eight with a partial or stray path, it lowered one by 1.05 eV (75% of those barriers' mean). Of 11 with no barrier, it gave a saddle in one. ", "Energies are electronic ones, extrapolated to no smearing, with no zero-point, thermal or entropy terms and no spin–orbit coupling. They hold for this slab and coverage, and the slab's size wasn't varied for this case.", "A lower adsorbed form may still lie nearby. "], "doubts": ["This is one patch of 1.2 nm² of one glass, whose sites differ from each other and from other patches'. Its top has tetrahedra that share an edge, which may be unusually reactive.", "Some of these results are doubtful; see the notes after them."], "reacting_bonds": {"mechanism_searched": "The reacting Si atom gains F, and the O atom from which it parts gains H. The proton goes by way of H₂O, which takes it and gives up one of its own.", "site_and_mechanism": "by a relay", "bonds_to_form": ["Si82–F115", "O117–H116", "O69–H118"], "bonds_to_break": ["F115–H116", "O117–H118", "Si82–O69"]}, "outcome": "4 saddles were found on the path. On the way other bonds change, and later change back (in intermediate 1, N106–H119 formed, and O117–H119 parted). A proton is held on the way by the surface's own N, so the surface helps this path as a base or a relay would. A neighbouring NH₂ holds one of the water's protons until the bond has parted, and the water then relays it. Before the bond parts the five-fold Si rearranges, to put the O opposite an F, by a move that wasn't followed. ", "values": [{"quantity": "barrier", "definition": "The energy of saddle 2 less that of the adsorbed complex. It's the path's largest rise from a minimum to a later saddle. The path itself starts 0.39 eV above the latter, and no barrier between those two was calculated.", "eV": {"r²SCAN+rVV10": 1.45, "HSE06-D3(BJ)": 1.58, "rev-vdW-DF2": 1.44, "RPBE": 1.6}, "agreement": "The slab's 3 methods with dispersion span 0.14 eV, or 10% of r²SCAN+rVV10's value.", "zero_point_term_to_add_eV": {"r²SCAN+rVV10": 0.07}}, {"quantity": "saddle's energy from the gas", "definition": "The energy of saddle 2 less that of the reactants apart. It's negative where the saddle lies below the gas's level.", "eV": {"r²SCAN+rVV10": -0.23, "HSE06-D3(BJ)": 0.09, "rev-vdW-DF2": -0.14, "RPBE": 0.82}, "agreement": "The slab's 3 methods with dispersion disagree on the sign, and span 0.32 eV, or 139% of r²SCAN+rVV10's value. RPBE, without dispersion, has the opposite sign to r²SCAN+rVV10.", "zero_point_term_to_add_eV": {"r²SCAN+rVV10": 0.25}}, {"quantity": "reverse barrier", "definition": "The energy of saddle 2 less that of the path's end. It's the largest such rise on the way back from the path's end.", "eV": {"r²SCAN+rVV10": 1.23, "HSE06-D3(BJ)": 1.33, "rev-vdW-DF2": 1.12, "RPBE": 1.45}, "agreement": "The slab's 3 methods with dispersion span 0.21 eV, or 17% of r²SCAN+rVV10's value.", "zero_point_term_to_add_eV": {"r²SCAN+rVV10": 0.06}}, {"quantity": "adsorption energy", "definition": "The energy of the adsorbed complex less that of the reactants apart. It's negative where the gas binds, and includes a proton's move to a base. Only places near the reacting sites were searched.", "eV": {"r²SCAN+rVV10": -1.68, "HSE06-D3(BJ)": -1.49, "rev-vdW-DF2": -1.58, "RPBE": -0.78}, "agreement": "The slab's 3 methods with dispersion agree on the sign, and span 0.19 eV, or 11% of r²SCAN+rVV10's value. RPBE, without dispersion, has the same sign as r²SCAN+rVV10.", "zero_point_term_to_add_eV": {"r²SCAN+rVV10": 0.17}}, {"quantity": "reaction energy", "definition": "The energy of the products apart less that of the reactants apart. It's negative where the step releases energy. The surface after was relaxed from this path's end, and may not be in its lowest form.", "eV": {"r²SCAN+rVV10": -0.85, "HSE06-D3(BJ)": -0.71, "rev-vdW-DF2": -0.74, "RPBE": -0.53}, "agreement": "The slab's 3 methods with dispersion agree on the sign, and span 0.14 eV, or 16% of r²SCAN+rVV10's value. RPBE, without dispersion, has the same sign as r²SCAN+rVV10.", "zero_point_term_to_add_eV": {"r²SCAN+rVV10": 0.09}}, {"quantity": "reaction energy before anything leaves", "definition": "The energy of the path's end less that of the reactants apart.", "eV": {"r²SCAN+rVV10": -1.46, "HSE06-D3(BJ)": -1.24, "rev-vdW-DF2": -1.27, "RPBE": -0.62}, "agreement": "The slab's 3 methods with dispersion agree on the sign, and span 0.22 eV, or 15% of r²SCAN+rVV10's value. RPBE, without dispersion, has the same sign as r²SCAN+rVV10.", "zero_point_term_to_add_eV": {"r²SCAN+rVV10": 0.19}}, {"quantity": "desorption energy of what leaves", "definition": "The energy of the products apart less that of the path's end. It includes the surface's relaxation afterwards, and no barrier to it was searched for.", "eV": {"r²SCAN+rVV10": 0.62, "HSE06-D3(BJ)": 0.53, "rev-vdW-DF2": 0.53, "RPBE": 0.09}, "agreement": "The slab's 3 methods with dispersion agree on the sign, and span 0.09 eV, or 15% of r²SCAN+rVV10's value. RPBE, without dispersion, has the same sign as r²SCAN+rVV10.", "zero_point_term_to_add_eV": {"r²SCAN+rVV10": -0.1}}], "rate_constants": {"about": "log₁₀ of rates in s⁻¹ over one saddle at one site, by harmonic transition-state theory. Each takes its method's energies, and r²SCAN+rVV10's quantum vibrations of the atoms that the zero-point terms cover, with those under 50 cm⁻¹ raised to that. The spread is that of the methods with dispersion. It isn't the whole error, since tunnelling, other paths, anharmonic motion and the other atoms' entropy are left out. None is given where a barrier is too low for the theory, or from a molecule that the method binds by under 3kT. They haven't been checked against measurements, and aren't rates of growth or etching.", "tables": [{"of": "From the adsorbed complex over saddle 2. ", "rates": [{"celsius": 25, "log10_per_second": {"r²SCAN+rVV10": -12.9, "HSE06-D3(BJ)": -15.1, "rev-vdW-DF2": -12.7, "RPBE": -15.5}, "spread_in_decades": 2.4}, {"celsius": 250, "log10_per_second": {"r²SCAN+rVV10": -1.6, "HSE06-D3(BJ)": -2.9, "rev-vdW-DF2": -1.5, "RPBE": -3.1}, "spread_in_decades": 1.4}, {"celsius": 600, "log10_per_second": {"r²SCAN+rVV10": 4.3, "HSE06-D3(BJ)": 3.5, "rev-vdW-DF2": 4.3, "RPBE": 3.4}, "spread_in_decades": 0.8}]}, {"of": "Backwards from the path's end over saddle 2. The molecule can desorb instead, so this doesn't rank gases by how readily they react.", "rates": [{"celsius": 25, "log10_per_second": {"r²SCAN+rVV10": -9.9, "HSE06-D3(BJ)": -11.5, "rev-vdW-DF2": -8.0, "RPBE": null}, "spread_in_decades": 3.5}, {"celsius": 250, "log10_per_second": {"r²SCAN+rVV10": -0.6, "HSE06-D3(BJ)": -1.5, "rev-vdW-DF2": 0.5, "RPBE": null}, "spread_in_decades": 2.0}, {"celsius": 600, "log10_per_second": {"r²SCAN+rVV10": 4.3, "HSE06-D3(BJ)": 3.8, "rev-vdW-DF2": 4.9, "RPBE": null}, "spread_in_decades": 1.1}]}]}, "notes": ["In the adsorbed complex a proton is already shared or has passed to a base, and no other bond has changed. That is the lowest state found before the highest saddle.", "Where two minima follow each other on the path, the saddle between them wasn't located. They can differ in conformation or in bonding.", "A separate search over sites and conformers found no product of this equation alone that lies more than 0.05 eV below this path's."], "states": {"about": "All of these are r²SCAN+rVV10's, unless a key names another method. An atom's number is its place in the cell, and a bonded neighbour is any atom within about 1.3 times the sum of the covalent radii, which at a saddle can be a mere contact. Energies count from the surface before the step, with any arriving gas far away. An imaginary wavenumber is from DFT's curvature along a direction that the optimiser's model gave, so its size is roughly a lower limit. Stiff vibrations are the harmonic ones above 1300 cm⁻¹, of the atoms around the reacting bonds alone. A slab's gap and edges are those of the whole thin slab at its k-points, surface states and underside included, so they aren't the material's own. Where a molecule has no bound empty level, its LUMO is a state of its box. The dipole is the whole cell's, and is positive where its positive end is on top. Bader's charges are from VASP's smooth valence density, in basins that critic2 found, and in tests lay up to 0.23 e from those of our DFT code (about 6% of Si's, and 10% of H's). ", "in_order": [{"state": "the surface before the step", "is": "a minimum", "lengths_Å": {"Si82–O69": 1.64}, "stiff_vibrations_per_cm": [1573, 3509, 3520, 3564, 3596], "bonded_neighbours_Å": {"O69": "Si64 1.62, Si82 1.64", "Si82": "F114 1.59, O69 1.64, N85 1.69, N81 1.71"}, "bader_charges_e": {"O69": -1.63, "Si82": 3.19}, "gap_eV": {"r²SCAN+rVV10": 4.44, "HSE06-D3(BJ)": 5.19}, "band_edges_from_the_vacuum_eV": {"r²SCAN+rVV10": {"highest_filled": -5.53, "lowest_empty": -1.09}, "HSE06-D3(BJ)": {"highest_filled": -6.2, "lowest_empty": -1.01}}, "dipole_e_Å": -0.07, "angles_deg": {"Si82–O69–Si64": 124}}, {"state": "the first arriving gas", "is": "a molecule of HF", "lengths_Å": {"F115–H116": 0.92}, "stiff_vibrations_per_cm": [4055], "bonded_neighbours_Å": {"F115": "H116 0.92", "H116": "F115 0.92"}, "bader_charges_e": {"F115": -0.77, "H116": 0.77}, "homo_lumo_gap_eV": {"r²SCAN+rVV10": 9.72, "HSE06-D3(BJ)": 10.73}}, {"state": "the second arriving gas", "is": "a molecule of H₂O", "lengths_Å": {"O117–H118": 0.96}, "stiff_vibrations_per_cm": [1629, 3778, 3882], "bonded_neighbours_Å": {"O117": "H118 0.96, H119 0.96", "H118": "O117 0.96"}, "bader_charges_e": {"O117": -1.25, "H118": 0.62}, "homo_lumo_gap_eV": {"r²SCAN+rVV10": 7.19, "HSE06-D3(BJ)": 7.95}}, {"state": "the adsorbed complex", "is": "a minimum off the path, the lowest that was found before the step's heavy atoms react, which may lie at another site", "energy_eV": -1.68, "lengths_Å": {"O117–H116": 2.81, "F115–H116": 1.32, "O117–H118": 0.98, "H116–N111": 1.15, "F115–H110": 1.43}, "bonded_neighbours_Å": {"H110": "O109 1.02", "N111": "H112 1.02, H113 1.02, H116 1.15, Si84 1.80", "F115": "none", "H116": "N111 1.15", "O117": "H119 0.96, H118 0.98", "H118": "O117 0.98"}, "bader_charges_e": {"H110": 0.71, "N111": -1.59, "F115": -0.79, "H116": 0.62, "O117": -1.29, "H118": 0.68, "sum over the atoms from the gas": -0.16}, "gap_eV": {"r²SCAN+rVV10": 4.45, "HSE06-D3(BJ)": 5.15}, "dipole_e_Å": 0.04, "other_bonds_since_the_reactants": "N111–H116 formed"}, {"state": "the path's start", "is": "a minimum", "energy_eV": -1.29, "lengths_Å": {"Si82–F115": 3.22, "O117–H116": 1.46, "O69–H118": 5.67, "F115–H116": 0.99, "O117–H118": 0.97, "Si82–O69": 1.64}}, {"state": "saddle 1", "is": "a saddle", "energy_eV": -0.66, "lengths_Å": {"Si82–F115": 1.99, "O117–H116": 1.04, "O69–H118": 5.05, "F115–H116": 1.42, "O117–H118": 0.98, "Si82–O69": 1.68}, "angles_deg": {"H116–F115–Si82": 158, "O69–Si82–F115": 84, "F115–H116–O117": 172, "H118–O117–H116": 109, "O117–H118–O69": 68, "Si82–O69–H118": 71}, "imaginary_wavenumber_per_cm": 429, "bonded_neighbours_Å": {"O69": "Si64 1.60, Si82 1.68", "Si82": "F114 1.61, F115 1.99, O69 1.68, N85 1.70, N81 1.81", "F115": "Si82 1.99", "H116": "O117 1.04", "O117": "H118 0.98, H116 1.04, H119 1.19", "H118": "O117 0.98"}, "bader_charges_e": {"O69": -1.63, "Si82": 3.21, "F115": -0.85, "H116": 0.71, "O117": -1.31, "H118": 0.68}, "gap_eV": {"r²SCAN+rVV10": 4.36, "HSE06-D3(BJ)": 5.12}, "dipole_e_Å": -0.15, "other_bonds_since_the_reactants": "N106–H119 formed, and O117–H119 parted"}, {"state": "intermediate 1", "is": "a minimum", "energy_eV": -0.75, "lengths_Å": {"Si82–F115": 1.82, "O117–H116": 0.99, "O69–H118": 5.12, "F115–H116": 1.65, "O117–H118": 0.97, "Si82–O69": 1.69}, "other_bonds_since_the_reactants": "N106–H119 formed, and O117–H119 parted"}, {"state": "intermediate 2", "is": "a minimum", "energy_eV": -0.32, "lengths_Å": {"Si82–F115": 1.7, "O117–H116": 0.97, "O69–H118": 2.54, "F115–H116": 3.45, "O117–H118": 0.97, "Si82–O69": 1.88}, "other_bonds_since_the_reactants": "N106–H119 formed, and O117–H119 parted"}, {"state": "saddle 2", "is": "a saddle", "energy_eV": -0.23, "lengths_Å": {"Si82–F115": 1.65, "O117–H116": 0.96, "O69–H118": 1.93, "F115–H116": 3.63, "O117–H118": 0.99, "Si82–O69": 2.34}, "angles_deg": {"H116–F115–Si82": 55, "O69–Si82–F115": 169, "F115–H116–O117": 135, "H118–O117–H116": 101, "O117–H118–O69": 167, "Si82–O69–H118": 86}, "bonded_neighbours_Å": {"O69": "Si64 1.58", "Si82": "F114 1.60, F115 1.65, N85 1.71, N81 1.72", "F115": "Si82 1.65", "H116": "O117 0.96", "O117": "H116 0.96, H118 0.99", "H118": "O117 0.99"}, "bader_charges_e": {"O69": -1.55, "Si82": 3.18, "F115": -0.87, "H116": 0.62, "O117": -1.29, "H118": 0.65}, "gap_eV": {"r²SCAN+rVV10": 4.15, "HSE06-D3(BJ)": 4.84}, "dipole_e_Å": 0.02, "other_bonds_since_the_reactants": "N106–H119 formed, and O117–H119 parted"}, {"state": "intermediate 3", "is": "a minimum", "energy_eV": -0.31, "lengths_Å": {"Si82–F115": 1.61, "O117–H116": 0.96, "O69–H118": 1.65, "F115–H116": 3.92, "O117–H118": 1.02, "Si82–O69": 2.98}, "other_bonds_since_the_reactants": "N106–H119 formed, and O117–H119 parted"}, {"state": "saddle 3", "is": "a saddle", "energy_eV": -0.29, "lengths_Å": {"Si82–F115": 1.61, "O117–H116": 0.96, "O69–H118": 1.62, "F115–H116": 3.92, "O117–H118": 1.03, "Si82–O69": 3.05}, "angles_deg": {"H116–F115–Si82": 47, "O69–Si82–F115": 166, "F115–H116–O117": 140, "H118–O117–H116": 101, "O117–H118–O69": 174, "Si82–O69–H118": 82}, "bonded_neighbours_Å": {"O69": "Si64 1.56", "Si82": "F114 1.59, F115 1.61, N81 1.69, N85 1.69", "F115": "Si82 1.61", "H116": "O117 0.96", "O117": "H116 0.96, H118 1.03", "H118": "O117 1.03"}, "bader_charges_e": {"O69": -1.54, "Si82": 3.19, "F115": -0.86, "H116": 0.63, "O117": -1.35, "H118": 0.68}, "gap_eV": {"r²SCAN+rVV10": 4.13, "HSE06-D3(BJ)": 4.81}, "dipole_e_Å": 0.08, "other_bonds_since_the_reactants": "N106–H119 formed, and O117–H119 parted"}, {"state": "intermediate 4", "is": "a minimum", "energy_eV": -0.3, "lengths_Å": {"Si82–F115": 1.61, "O117–H116": 0.96, "O69–H118": 1.52, "F115–H116": 3.87, "O117–H118": 1.05, "Si82–O69": 3.1}, "other_bonds_since_the_reactants": "N106–H119 formed, and O117–H119 parted"}, {"state": "saddle 4", "is": "a saddle", "energy_eV": -0.29, "lengths_Å": {"Si82–F115": 1.6, "O117–H116": 0.96, "O69–H118": 1.34, "F115–H116": 3.9, "O117–H118": 1.13, "Si82–O69": 3.16}, "angles_deg": {"H116–F115–Si82": 47, "O69–Si82–F115": 164, "F115–H116–O117": 138, "H118–O117–H116": 102, "O117–H118–O69": 177, "Si82–O69–H118": 80}, "imaginary_wavenumber_per_cm": 229, "bonded_neighbours_Å": {"O69": "Si64 1.57", "Si82": "F114 1.60, F115 1.60, N81 1.69, N85 1.69", "F115": "Si82 1.60", "H116": "O117 0.96", "O117": "H116 0.96, H118 1.13", "H118": "O117 1.13"}, "bader_charges_e": {"O69": -1.52, "Si82": 3.2, "F115": -0.86, "H116": 0.61, "O117": -1.31, "H118": 0.66}, "gap_eV": {"r²SCAN+rVV10": 4.2, "HSE06-D3(BJ)": 4.9}, "dipole_e_Å": 0.02, "other_bonds_since_the_reactants": "N106–H119 formed, and O117–H119 parted"}, {"state": "the path's end", "is": "a minimum", "energy_eV": -1.46, "lengths_Å": {"Si82–F115": 1.59, "O117–H116": 0.97, "O69–H118": 0.98, "F115–H116": 4.14, "O117–H118": 2.93, "Si82–O69": 3.4}, "bonded_neighbours_Å": {"O69": "H118 0.98, Si64 1.60", "Si82": "F115 1.59, F114 1.59, N81 1.68, N85 1.71", "F115": "Si82 1.59", "H116": "O117 0.97", "O117": "H116 0.97, H119 0.97", "H118": "O69 0.98"}, "bader_charges_e": {"O69": -1.51, "Si82": 3.19, "F115": -0.85, "H116": 0.64, "O117": -1.31, "H118": 0.67}, "gap_eV": {"r²SCAN+rVV10": 4.39, "HSE06-D3(BJ)": 5.18}, "dipole_e_Å": -0.27}, {"state": "the surface after the step", "is": "a minimum", "lengths_Å": {"Si82–F115": 1.59, "O69–H118": 0.98, "Si82–O69": 3.43}, "stiff_vibrations_per_cm": [1558, 3320, 3473, 3512, 3524, 3615], "bonded_neighbours_Å": {"O69": "H118 0.98, Si64 1.60", "Si82": "F114 1.59, F115 1.59, N81 1.68, N85 1.72", "F115": "Si82 1.59", "H118": "O69 0.98"}, "bader_charges_e": {"O69": -1.53, "Si82": 3.19, "F115": -0.85, "H118": 0.69}, "gap_eV": {"r²SCAN+rVV10": 4.43, "HSE06-D3(BJ)": 5.22}, "band_edges_from_the_vacuum_eV": {"r²SCAN+rVV10": {"highest_filled": -5.82, "lowest_empty": -1.4}, "HSE06-D3(BJ)": {"highest_filled": -6.49, "lowest_empty": -1.27}}, "dipole_e_Å": -0.25}, {"state": "the leaving gas", "is": "a molecule of H₂O", "lengths_Å": {"O117–H116": 0.96}, "stiff_vibrations_per_cm": [1636, 3786, 3888], "bonded_neighbours_Å": {"H116": "O117 0.96", "O117": "H119 0.96, H116 0.96"}, "bader_charges_e": {"H116": 0.62, "O117": -1.25}, "homo_lumo_gap_eV": {"r²SCAN+rVV10": 7.19, "HSE06-D3(BJ)": 7.96}}]}, "structures": {"about": "Positions in Å of the reacting groups and the atoms that hold them, with the vacuum along +z. The minima and saddles are r²SCAN+rVV10's. The slab is periodic in its plane, so two bonded atoms may be printed a cell apart.", "the path's start": "Si64 3.69 3.35 13.61; O69 3.18 4.78 14.16; N81 0.58 4.56 15.15; Si82 2.21 5.01 15.47; N85 2.32 6.66 15.79; N106 8.32 4.97 16.53; F114 2.64 4.12 16.71; F115 5.16 5.30 16.73; H116 5.68 5.91 17.31; O117 6.68 6.69 18.03; H118 6.78 7.54 17.56; H119 7.42 6.16 17.65", "saddle 1": "Si64 3.68 3.36 13.61; O69 3.21 4.79 14.14; N81 0.74 4.62 15.15; Si82 2.43 5.06 15.60; N85 2.20 6.72 15.87; N106 8.05 5.02 16.59; F114 2.47 3.94 16.76; F115 4.27 5.40 16.29; H116 5.30 6.00 17.07; O117 6.15 6.35 17.56; H118 6.33 7.26 17.24; H119 7.07 5.73 17.14", "saddle 2": "Si64 3.65 3.49 13.68; O69 3.19 4.87 14.26; N81 0.39 4.54 15.22; Si82 1.77 5.05 16.11; N85 2.26 6.68 15.91; N106 8.34 5.40 16.46; F114 2.77 3.92 16.63; F115 1.05 5.22 17.59; H116 4.62 5.07 17.01; O117 5.21 5.35 16.29; H118 4.62 5.26 15.50; H119 7.91 4.86 17.21", "saddle 3": "Si64 3.73 3.52 13.68; O69 3.52 4.98 14.18; N81 0.31 4.55 15.26; Si82 1.41 5.17 16.38; N85 2.10 6.66 15.98; N106 7.99 5.49 16.52; F114 2.46 4.07 16.85; F115 0.60 5.38 17.76; H116 4.42 5.00 16.95; O117 5.06 5.30 16.30; H118 4.51 5.20 15.44; H119 7.13 5.31 17.05", "saddle 4": "Si64 3.76 3.49 13.70; O69 3.64 4.96 14.23; N81 0.32 4.55 15.26; Si82 1.37 5.19 16.42; N85 2.10 6.65 15.96; N106 7.61 5.35 16.54; F114 2.43 4.09 16.90; F115 0.57 5.42 17.78; H116 4.35 4.98 16.94; O117 4.98 5.30 16.28; H118 4.39 5.16 15.32; H119 6.53 5.37 16.69", "the path's end": "Si64 3.71 3.45 13.61; O69 3.47 5.01 13.81; N81 0.26 4.52 15.26; Si82 1.29 5.16 16.42; N85 2.19 6.44 15.75; N106 7.91 5.38 16.62; F114 2.32 4.05 16.93; F115 0.52 5.55 17.75; H116 4.49 4.83 16.83; O117 4.84 5.73 16.93; H118 3.08 5.44 14.61; H119 5.81 5.63 17.02"}, "notes_on_the_results": {"doubts": ["Intermediate 2 lies 0.42 eV above intermediate 1. No path up to it was converged, so a higher saddle may lie there."]}, "run_times": ["r²SCAN+rVV10 relaxation in VASP, with the learned potential PET-MAD choosing the steps (114 atoms): 455 s on 16 vCPUs (AMD EPYC).", "r²SCAN+rVV10 single point in VASP, after a rough start in RPBE, 34 runs (114 to 119 atoms): 171 to 423 s each on 32 vCPUs (AMD EPYC, Intel Xeon).", "search for the lowest product with the learned potential PET-MAD and D3(BJ), 2 runs (116 to 119 atoms): 375 to 780 s each on 16 vCPUs (AMD EPYC).", "search for the step's paths with the learned potential PET-MAD and D3(BJ) (119 atoms): 5,712 s on 16 vCPUs (AMD EPYC).", "starts for a second search with the learned potential PET-MAD and D3(BJ) (119 atoms): 513 s on 8 vCPUs (AMD EPYC).", "searches for saddles and their ends with a learned potential, and not DFT (119 atoms): 200 s on one shared H100.", "r²SCAN+rVV10 relaxation in VASP, with the learned potential PET-MAD choosing the steps, 23 runs (114 to 119 atoms): 157 to 719 s each on 32 vCPUs (AMD EPYC, Intel Xeon).", "r²SCAN+rVV10 relaxation of a molecule in VASP, with the learned potential PET-MAD choosing the steps, 4 runs (2 to 3 atoms): 46 to 112 s each on 8 vCPUs (AMD EPYC).", "r²SCAN+rVV10 single point of a molecule in VASP, after a rough start in RPBE, 4 runs (2 to 3 atoms): 70 to 98 s each on 8 vCPUs (AMD EPYC, Intel Xeon).", "r²SCAN+rVV10 search for saddles and their ends in VASP, with the learned potential PET-MAD choosing the steps (119 atoms): 7,426 s on 32 vCPUs (AMD EPYC).", "first guesses at the step's saddles with the learned potential PET-MAD and D3(BJ) (116 atoms): 515 s on 16 vCPUs (AMD EPYC).", "relaxations with a learned potential, and not DFT (116 atoms): 62 s on one shared H100.", "checks of the proposed structures with the learned potential PET-MAD and D3(BJ) (116 atoms): 34 s on 8 vCPUs (AMD EPYC).", "rev-vdW-DF2 single point of a molecule in VASP, after a rough start in RPBE, 4 runs (2 to 3 atoms): 30 to 38 s each on 8 vCPUs (AMD EPYC, Intel Xeon).", "RPBE single point of a molecule in VASP, after a rough start in RPBE, 4 runs (2 to 3 atoms): 15 to 20 s each on 8 vCPUs (AMD EPYC, Intel Xeon).", "HSE06-D3(BJ) single point of a molecule in VASP, after a rough start in RPBE, 4 runs (2 to 3 atoms): 24 to 30 s each on 8 vCPUs (AMD EPYC, Intel Xeon).", "rev-vdW-DF2 single point in VASP, after a rough start in RPBE, 12 runs (114 to 119 atoms): 108 to 273 s each on 16 vCPUs (AMD EPYC, Intel Xeon).", "RPBE single point in VASP, after a rough start in RPBE, 12 runs (114 to 119 atoms): 105 to 198 s each on 16 vCPUs (AMD EPYC, Intel Xeon).", "HSE06-D3(BJ) single point in VASP, after a rough start in RPBE, 12 runs (114 to 119 atoms): 267 to 538 s each on 32 vCPUs (AMD EPYC, Intel Xeon).", "r²SCAN+rVV10 force constants by finite differences in VASP, 14 runs (114 to 119 atoms): 3,286 to 10,014 s each on 32 vCPUs (AMD EPYC, Intel Xeon).", "r²SCAN+rVV10 force constants by finite differences in VASP, 4 runs (2 to 3 atoms): 263 to 430 s each on 8 vCPUs (AMD EPYC, Intel Xeon).", "search for adsorbed complexes with the learned potential PET-MAD and D3(BJ), 6 runs (119 atoms): 572 to 958 s each on 16 vCPUs (AMD EPYC).", "r²SCAN+rVV10 search for a saddle and its ends in VASP, with the learned potential PET-MAD choosing the steps, 4 runs (119 atoms): 652 to 953 s each on 32 vCPUs (AMD EPYC).", "r²SCAN+rVV10 chain of points between two minima in VASP, with the learned potential PET-MAD choosing the steps (119 atoms): 2,405 s on 32 vCPUs (Intel Xeon)."]}